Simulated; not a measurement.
{"formula": "Na2Te2O5", "space_group": "C2/c", "property": "elastic stiffness", "method": {"name": "r²SCAN, from the stresses under strains of about 1% with the atoms relaxed, at 0 K", "program": "dft", "known_error": "In our tests of r²SCAN on semiconductors and insulators without moments, the bulk modulus was typically 6% from the measured one (167 crystals), and the shear modulus 4%, mostly too high (57)."}, "notes": ["The constants are the independent ones, in Voigt's notation, with x along a and y in the plane of a and b.", "The first three moduli are a polycrystal's, as Hill's means of Reuss's and Voigt's bounds, and they give the sound speeds and the Debye temperature. The hydrostatic bulk modulus is a single crystal's, in the limit of zero pressure. The minimum conductivity is Cahill's estimate of what vibrations alone would carry in the same solid fully disordered, at high temperature, and isn't the crystal's.", "An elastically stable crystal can still have unstable vibrations.", "The values leave out spin–orbit coupling.", "The remaining notes are on the crystal's structure and ground state.", "The gap in r²SCAN is typically 20 to 30% too narrow, by our tests."], "structure": {"cell": {"a": 23.513, "b": 4.894, "c": 9.741, "beta": 102.63}, "sites": [["Na", "8f", 0.0511, 0.0174, 0.4111], ["Na", "8f", 0.1709, 0.0068, 0.706], ["Te", "8f", 0.06, 0.4954, 0.1779], ["Te", "8f", 0.1896, 0.4114, 0.4537], ["O", "8f", 0.046, 0.47, 0.861], ["O", "8f", 0.0523, 0.1194, 0.1549], ["O", "8f", 0.1459, 0.4958, 0.248], ["O", "8f", 0.1475, 0.0989, 0.4621], ["O", "8f", 0.2469, 0.252, 0.3654]], "relaxed_in": "r²SCAN", "starting_structure": "a measured one from the Crystallography Open Database"}, "values": {"bulk_modulus_GPa": 34.4, "shear_modulus_GPa": 19.9, "young_modulus_GPa": 50.1, "poisson_ratio": 0.26, "elastically_stable": true, "elastic_constants_GPa": {"C11": 95.3, "C12": 20.5, "C13": 20.4, "C22": 52.3, "C23": 23.7, "C33": 47.7, "C44": 22.8, "C55": 24.5, "C66": 15.7, "C15": 15.1, "C25": -0.5, "C35": 5.0, "C46": 0.2}, "density_g_per_cm3": 4.63, "hydrostatic_bulk_modulus_GPa": 32.8, "bulk_modulus_bounds_GPa": [32.8, 36.1], "shear_modulus_bounds_GPa": [18.6, 21.3], "universal_anisotropy_index": 0.84, "bulk_over_shear_modulus": 1.73, "young_moduli_along_x_y_z_GPa": [76.0, 38.4, 35.1], "linear_compressibilities_along_x_y_z_per_TPa": [6.35, 10.3, 13.8], "longitudinal_sound_speed_km_per_s": 3.63, "transverse_sound_speed_km_per_s": 2.07, "mean_sound_speed_km_per_s": 2.31, "debye_temperature_K": 277, "minimum_lattice_thermal_conductivity_W_per_m_K": 0.71}, "measured": ["Measured on Na2Te2O5 (amorphous): density 4.2 g/cm³."], "ground_state": {"method": "r²SCAN", "program": "dft", "energy_above_hull_meV_per_atom": 0, "magnetic_order": "none"}, "run_times": {"this_property": ["r²SCAN relaxation in a fixed cell for the elastic constants, 5 runs (36 atoms, 36 k-points): from 81 s to 2.5 min (both of those: 7 steps) on 4 vCPUs, summing to 11 min.", "r²SCAN relaxation in a fixed cell for the elastic constants, 3 runs (36 atoms, 36 k-points): from 39 s (7 steps) to 49 s (5 steps) on 16 vCPUs, summing to 2.2 min.", "r²SCAN relaxation in a fixed cell for the elastic constants (36 atoms, 36 k-points, 8 steps): 5 s on one H100 GPU.", "Together these used 77 vCPU-minutes and 5 s of an H100."]}}